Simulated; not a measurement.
{"formula": "TaPdGe", "space_group": "Pnma", "property": "Bader charges", "method": {"name": "r²SCAN, with Bader's analysis of the density", "program": "our DFT code", "known_error": "In our tests on over 100 crystals, our DFT code's and VASP's mean charges of an element differed by 0.01 e in the median, and by about 0.3 e at most, in perchlorates, where our DFT code's match a calculation with all the electrons."}, "notes": ["A Bader charge is not an oxidation state: in a salt it's usually smaller, and in an alloy it also counts how the atoms share the space.", "Our own script averages the atoms' charges, and gives any maximum of the density on a bond between two like atoms of a non-metal or metalloid to those atoms.", "Electrons between the atoms, as in an electride, count as an atom's unless the density has a maximum there.", "The values leave out spin–orbit coupling."], "structure": {"cell": {"a": 6.568, "b": 3.749, "c": 7.679}, "sites": [["Ta", "4c", 0.0278, 0.25, 0.1533], ["Pd", "4c", 0.1486, 0.25, 0.5648], ["Ge", "4c", 0.2717, 0.25, 0.8639]], "relaxed_in": "r²SCAN", "starting_structure": "a calculated one from the Alexandria database"}, "values": {"mean_charges_e": {"Ta": 1.14, "Pd": -0.67, "Ge": -0.46}, "mean_basin_volumes_Å3": {"Ta": 15.3, "Pd": 16.7, "Ge": 15.3}}, "ground_state": {"method": "r²SCAN", "program": "our DFT code", "energy_above_hull_meV_per_atom": 66, "magnetic_order": "none"}, "run_times": {"this_property": ["Our DFT code, r²SCAN single point with Bader charges (12 atoms, 480 k-points): 17 s on 16 vCPUs (AMD EPYC)."]}}